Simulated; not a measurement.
{"formula": "Cu2TiS4", "space_group": "Imma", "property": "optical response and colour of a metal", "method": {"name": "r²SCAN", "program": "dft", "known_error": "In our tests on 21 metals, its reflectance near 633 nm missed the measured one by 4 percentage points in the median, but by 19 to 28 in copper, TiN and AuAl₂, and in an earlier test by 38 in VN."}, "notes": ["The spectrum is that of independent particles, without local fields or spin–orbit coupling. The free electrons' damping isn't calculated, but taken as 0.1 eV. The transitions between bands are smeared by 0.1 eV, and their lifetimes, which would smooth peaks and dips, are left out.", "A reflectance is a flat surface's at normal incidence, and the colour is that of its mirror reflection in daylight. They and ε are means over polarisations. The film is free-standing and has that mean ε, and the sunlight is AM1.5G. The sphere is far smaller than the wavelength, and a value for a range is a mean over photon energy.", "r²SCAN puts the filled d bands of Cu too high, so any transitions from them begin too low, in a true metal by some tenths of an eV.", "The remaining notes are on the crystal's structure and ground state.", "r²SCAN puts Cu's and Ag's filled d levels too high, so such a compound's gap is typically 0.6 to 1.1 eV too narrow, and can close."], "caution": "Some of these results are doubtful; see the notes after them.", "values": {"unscreened_plasma_energy_of_free_electrons_eV": null, "polarisation_of_plasmon_and_onset": "none, as they are those of the mean ε", "lowest_plasmon_eV": null, "interband_onset_eV": null, "reflectance_percent": {"450 nm": 32, "550 nm": 43, "633 nm": 47, "650 nm": 46}, "permittivity_at_633_nm": {"ε1": 0.3, "ε2": 13}, "interband_ε2": {"0.5 eV": 30, "0.75 eV": 30, "1 eV": 34, "1.25 eV": 21, "1.5 eV": 12, "2 eV": 12, "3 eV": 5.8, "5 eV": 4.8}, "colour_CIELAB": {"L*": 71, "a*": 0, "b*": 12, "C*": 12}, "sunlight_absorbed_by_an_opaque_piece_percent": 55, "daylight_through_a_10_nm_film_percent": 42, "width_of_hyperbolic_range_eV": 0.0, "absorption_of_a_small_sphere_in_water_um2_per_um3": {"400 to 700 nm": 22, "700 to 1350 nm": 7.1}, "mean_interband_ε2_from_800_to_2500_nm": 26}, "structure": {"cell": {"a": 6.658, "b": 6.868, "c": 10.884}, "sites": [["Cu", "4a", 0, 0, 0], ["Cu", "4e", 0, 0.25, 0.6007], ["Ti", "4c", 0.25, 0.25, 0.25], ["S", "8h", 0, 0.0055, 0.2667], ["S", "8i", 0.2227, 0.25, 0.0186]], "relaxed_in": "r²SCAN", "starting_structure": "a calculated one from the Alexandria database"}, "ground_state": {"method": "r²SCAN", "program": "dft", "energy_above_hull_meV_per_atom": 46, "magnetic_order": "none"}, "notes_on_the_results": {"notes": ["In this method it is a semimetal, whose few free carriers depend on how the Fermi level is smeared. Their plasma energy comes out about 1.1 eV (1.5 along a, 0.9 along b and 0.7 along c), which is too rough to count as a value, and the plasmon gets none either.", "Up to 8 eV, the mean ε₂ of the transitions between bands has local peaks of 34 at 1.0 eV, 7.9 at 4.2 eV and 6.2 at 6.9 eV. It is already over 1 at 0.3 eV, the lowest energy that is looked at, so no onset is given.", "At 633 nm, by axis, ε is −6.9 + 14i along a, 2.7 + 17i along b and 5.1 + 7.7i along c. Depending on the polarisation, it reflects 60% along a, 49% along b and 31% along c, a contrast of 29 points.", "Between 0.5 and 5 eV, a small sphere of it in water absorbs with its most prominent peak at 3.60 eV, where its cross-section for each volume is 34 μm² per μm³ and ε is 0.37 + 4.7i for the polarisation that absorbs most. By 5 eV that cross-section has risen further, to 45. The sphere's plasmon needs ε₁ near −3.5 and a small ε₂.", "From 1.09 eV to 2.84 eV, ε₁ is negative for one polarisation and positive for another, and that is the widest of several such stretches. But to count as hyperbolic it has to be larger in size than ε₂ in both, and no such range is 0.05 eV wide. Within that stretch it comes nearest at 2.56 eV, where ε is −3.7 + 6.4i along a, 1.1 + 8.9i along b and 4.1 + 4.7i along c."]}, "run_times": {"this_property": ["r²SCAN single point with independent-particle optics (14 atoms, 245 k-points, 159 bands, k·p interpolation between the k-points): 2.4 min on 4 vCPUs (AMD EPYC)."]}}